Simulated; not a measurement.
{"formula": "CuIrS2", "space_group": "C2/m", "property": "electric field gradients and quadrupole couplings", "method": {"name": "r²SCAN", "program": "dft", "known_error": "These runs use's own PAW data, which differ from the ground state's."}, "notes": ["The gradients are for atoms at rest. Vzz is the tensor's principal value of largest size. A coupling is the size of eQVzz/h, for the isotope's tabulated quadrupole moment Q (Stone, IAEA, INDC(NDS)-0833, 2021). A site's number counts its element's sites in the structure's order.", "Spin–orbit coupling is left out, which can move the gradients at and beside Ir. In our tests it moved some heavy elements' by next to nothing, and Bi's in Bi₂Se₃ by over half.", "The remaining notes are on the crystal's structure and ground state.", "r²SCAN puts Cu's and Ag's filled d levels too high, so such a compound's gap is typically 0.6 to 1.1 eV too narrow, and can close."], "structure": {"cell": {"a": 12.203, "b": 3.566, "c": 6.3, "beta": 103.26}, "sites": [["Cu", "4i", 0.0248, 0, 0.2808], ["Ir", "4i", 0.2466, 0, 0.2446], ["S", "4i", 0.1547, 0, 0.8676], ["S", "4i", 0.3556, 0, 0.6094]], "relaxed_in": "r²SCAN", "starting_structure": "a calculated one from the Alexandria database"}, "values": {"sites": {"Cu": {"Vzz_1e21_V_per_m2": 8.34, "asymmetry": 0.49, "isotope": "63Cu", "quadrupole_coupling_size_MHz": 44.4, "highest_NQR_line_MHz": 23.1}, "Ir": {"Vzz_1e21_V_per_m2": 10.1, "asymmetry": 0.53, "Vzz_axis": "along a", "isotope": "191Ir", "quadrupole_coupling_size_MHz": 200, "highest_NQR_line_MHz": 105}, "S1": {"Vzz_1e21_V_per_m2": -2.95, "asymmetry": 0.58, "isotope": "33S", "quadrupole_coupling_size_MHz": 4.95, "highest_NQR_line_MHz": 2.61}, "S2": {"Vzz_1e21_V_per_m2": -3.99, "asymmetry": 0.04, "isotope": "33S", "quadrupole_coupling_size_MHz": 6.69, "highest_NQR_line_MHz": 3.35}}}, "ground_state": {"method": "r²SCAN", "program": "dft", "energy_above_hull_meV_per_atom": 79, "magnetic_order": "none"}, "notes_on_the_results": {"notes": ["By Löwdin's projections in the DFT code, Ir's d orbitals hold 7.88 electrons, and dxy + dx²−y² − (dxz + dyz)/2 − dz² is −0.05, with z along the axis of Vzz. These counts move charge from anions to cations, so they compare only between sites with like neighbours, and to about 0.03 electron. A positive imbalance makes Vzz more positive, but uneven p orbitals, which aren't counted, often outweigh it.", "The gradient at Ir is less sure than the known error says."]}, "run_times": {"this_property": ["r²SCAN single point with electric field gradients (8 atoms, 288 k-points): 15 s on 4 vCPUs (Intel Xeon).", "r²SCAN single point (8 atoms, 288 k-points): 23 s on 4 vCPUs (Intel Xeon).", "Together these used 2.5 vCPU-minutes."]}}